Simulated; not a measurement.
{"formula": "Pt5CdSb", "space_group": "P4/mmm", "property": "relaxed structure and formation energy", "method": {"name": "r²SCAN", "program": "our DFT code", "known_error": "On alloys and other crystals with few anions or none in our tests, it missed measured formation enthalpies by 0.05 eV per atom and volumes by 1.5% on average. Its competing phases and elements may have used any of our builds. Put on one zero, their energies agreed within 0.13 meV per atom in nine of ten, but about one magnetic run in fifty ended in another state."}, "notes": ["A learned potential took the relaxation's first steps, and DFT finished it. No distortion of lower symmetry was looked for, except any that an order of spins or orbitals brings, so the crystal may be unstable against one.", "The values with spin–orbit coupling rest on a further run, with no atom moved. All the others leave it out. In our tests on six compounds, our DFT code and VASP differed by 0.01 eV per atom on average in the coupling's effect on the formation energy.", "The hull is built from a list of measured and predicted phases of these elements, in the same method. Most of those were relaxed by a learned potential and then loosely by DFT, which in a few left the potential's cell as it was.", "In our tests the cohesive energies of 22 transition metals missed by 0.4 eV per atom on average, and a compound carries its elements' errors in proportion.", "The states at the Fermi level are averaged over about 0.1 eV.", "A label such as Pt1 counts that element's sites, in the structure's order.", "The formation energy is relative to fcc Pt, hcp Cd and rhombohedral Sb.", "Our list of phases has no other structure of this formula, so none was compared."], "values": {"formation_energy_eV_per_atom": -0.312, "energy_above_hull_meV_per_atom": 0, "cohesive_energy_eV_per_atom": 4.89, "band_gap_eV": 0.0, "states_at_fermi_level_per_eV_per_atom": 0.37, "unenhanced_sommerfeld_coefficient_mJ_per_K2_per_mol_of_atoms": 0.86, "density_g_per_cm3": 16.46, "volume_Å3_per_atom": 17.44, "magnetic_order": "none", "formation_energy_with_spin_orbit_eV_per_atom": -0.27, "band_gap_with_spin_orbit_eV": 0.0, "states_at_fermi_level_with_spin_orbit_per_eV_per_atom": 0.4, "dimensions_of_bonding": 3, "is_polar": false, "nearest_neighbours_Å": {"Pt–Sb": 2.68, "Pt–Cd": 2.82}, "neighbours": {"Pt1": "4 Cd at 2.82 Å and 8 Pt at 2.86 Å [cuboctahedron]", "Pt2": "2 Sb at 2.68 Å, 6 Pt (4 at 2.82 and 2 at 2.86 Å) and 2 Cd at 2.86 Å", "Cd": "12 Pt (4 at 2.82 and 8 at 2.86 Å) [cuboctahedron]", "Sb": "8 Pt at 2.68 Å [distorted cube]"}, "shortest_distances_of_other_pairs_Å": {"Cd–Cd": 3.98, "Sb–Sb": 3.98}, "lowest_mixture_of_other_formulas": [{"formula": "Pt7CdSb2", "space_group": "I4/mmm", "share_of_atoms": 0.714, "formation_energy_eV_per_atom": -0.307, "structure_is_from": "Alexandria"}, {"formula": "Pt3Cd", "space_group": "Cmmm", "share_of_atoms": 0.286, "formation_energy_eV_per_atom": -0.243, "structure_is_from": "the Materials Project"}], "energy_above_that_mixture_meV_per_atom": -24}, "structure": {"cell": {"a": 3.985, "c": 7.687}, "sites": [["Pt", "1a", 0, 0, 0], ["Pt", "4i", 0, 0.5, 0.2664], ["Cd", "1c", 0.5, 0.5, 0], ["Sb", "1b", 0, 0, 0.5]], "relaxed_in": "r²SCAN", "before_relaxation": {"source": "a calculated one, made by putting other elements into a structure from the Materials Project or the Crystallography Open Database and relaxing it with the learned potential PET-OMat", "space_group": "P4/mmm", "cell": {"a": 4.022, "c": 7.747}, "sites": [["Pt", "1a", 0, 0, 0], ["Pt", "4i", 0, 0.5, 0.2654], ["Cd", "1c", 0.5, 0.5, 0], ["Sb", "1b", 0, 0, 0.5]]}}, "notes_on_the_results": {"notes": ["The relaxed crystal is itself among the listed phases, one built by analogy with a form of Pt₅CdAs.", "No lower state came from starting with parallel spins."]}, "run_times": {"relaxation_and_ground_state": ["Our DFT code, r²SCAN single point, 5 runs (7 atoms): from 6 s (294 k-points, light settings) to 22 s (810 k-points) on 4 vCPUs (Intel Xeon), summing to 63 s.", "Our DFT code, r²SCAN relaxation (7 atoms, 294 k-points, 4 steps): 14 s on 4 vCPUs (Intel Xeon).", "Our DFT code, r²SCAN relaxation (7 atoms, 810 k-points, 4 steps): 21 s on 16 vCPUs (Intel Xeon).", "Our DFT code, r²SCAN single point with band energies (7 atoms, 384 k-points, bands at 186 k-points): 22 s on 4 vCPUs (Intel Xeon).", "Our DFT code, r²SCAN single point with density of states (7 atoms, 144 k-points, 1,152-point k-mesh for the density of states): 16 s on 4 vCPUs (Intel Xeon).", "Our DFT code, r²SCAN+SOC single point with density of states (7 atoms, 144 k-points, 1,152-point k-mesh for the density of states): 17 s on 16 vCPUs (Intel Xeon).", "Together these used 18 vCPU-minutes."]}}